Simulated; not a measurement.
{"formula": "C13H10BrN5O8", "space_group": "P1", "property": "band gap", "method": {"name": "HSE06, without phonons or spin–orbit coupling, but for the values that name the coupling", "program": "dft", "known_error": ""}, "notes": ["Coordinates of k are in the reciprocal axes of the conventional cell."], "caution": "The crystal's structure or ground state is in some doubt; see the notes after the results.", "values": {"band_gap_eV": 2.81, "gap_type": "direct", "valence_top_at": "zone-boundary point k = (0.5, −0.5, 0)", "conduction_bottom_at": "zone-boundary point k = (0.5, −0.5, 0)", "least_direct_gap_eV": 2.81, "band_gap_with_spin_orbit_eV": 2.81}, "structure": {"cell": {"a": 4.655, "b": 6.941, "c": 12.134, "alpha": 91.05, "beta": 94.6, "gamma": 100.18}, "sites": [["C", "1a", 0, 0, 0], ["C", "1a", -0.0043, 0.4297, 0.1846], ["C", "1a", 0.046, 0.499, 0.7836], ["C", "1a", 0.0702, 0.3586, 0.7031], ["C", "1a", 0.2077, 0.6103, 0.3606], ["C", "1a", 0.1797, 0.4478, 0.2801], ["C", "1a", 0.7163, 0.627, 0.6554], ["C", "1a", 0.8054, 0.7855, 0.8402], ["C", "1a", 0.821, 0.7244, 0.2369], ["C", "1a", 0.8189, 0.5682, 0.1627], ["C", "1a", 0.8642, 0.6347, 0.7594], ["C", "1a", 0.9191, 0.3562, 0.5998], ["C", "1a", 1.0032, 0.7417, 0.3325], ["H", "1a", -0.0141, 0.3067, 0.1279], ["H", "1a", 0.1629, 0.4986, 0.8646], ["H", "1a", 0.2144, 0.807, 0.9148], ["H", "1a", 0.1208, 0.1391, -0.0265], ["H", "1a", 0.5708, 0.7262, 0.6299], ["H", "1a", 0.6271, 0.4931, 0.505], ["H", "1a", 0.6787, 0.8302, 0.2208], ["H", "1a", 0.7721, 0.0131, 1.0059], ["H", "1a", 0.9241, 0.2498, 0.5336], ["H", "1a", 1.0999, 0.9683, 0.0803], ["O", "1a", 0.3938, 0.641, 0.4411], ["O", "1a", 0.3795, 0.1888, 0.2198], ["O", "1a", 0.4487, 0.6602, 0.0515], ["O", "1a", 0.5702, 0.8458, 0.8286], ["O", "1a", 0.466, 0.2802, 0.3923], ["O", "1a", 0.6357, 0.414, -0.004], ["O", "1a", 0.8896, 0.0431, 0.3712], ["O", "1a", 1.0556, 0.886, 0.5074], ["N", "1a", 0.0144, 0.8435, 0.9215], ["N", "1a", 0.3535, 0.2968, 0.2986], ["N", "1a", 0.6237, 0.5458, 0.0641], ["N", "1a", 0.7498, 0.4913, 0.5804], ["N", "1a", 0.9843, 0.9013, 0.4089], ["Br", "1a", 0.2962, 0.165, 0.7368]], "relaxed_in": "r²SCAN+rVV10", "starting_structure": "a measured one from the Crystallography Open Database"}, "ground_state": {"method": "r²SCAN+rVV10", "program": "dft", "energy_above_hull_meV_per_atom": 483, "band_gap_eV": 2.1, "magnetic_order": "none"}, "notes_on_the_results": {"notes": ["The valence bands are as high at the zone-boundary point k = (−0.5, 0.5, 0.5), to within 0.01 eV.", "Spin–orbit coupling doesn't change the gap in r²SCAN on this structure, and so is taken not to change HSE06's.", "The remaining notes are on the crystal's structure and ground state.", "The crystal's relaxation moved far from the starting structure.", "Its volume ends 7% smaller than in the measured structure from which it began. The calculation leaves out thermal and zero-point expansion."]}, "run_times": {"this_property": ["HSE06 single point with band energies (37 atoms, 30 k-points, bands at 6 k-points): 41 s on 16 vCPUs (AMD EPYC).", "r²SCAN single point, 2 runs (37 atoms): 9 s (30 k-points) and 23 s (112 k-points) on 16 vCPUs (AMD EPYC).", "r²SCAN single point with band energies, 3 runs (37 atoms, 30 k-points): from 10 s (bands at 15 k-points) to 30 s (bands at 131 k-points) on 16 vCPUs (AMD EPYC), summing to 55 s.", "r²SCAN+SOC single point with band energies (37 atoms, 30 k-points, with a search for the band edges over many further k-points): 2.0 min on 16 vCPUs (AMD EPYC).", "Together these used 66 vCPU-minutes.", "Of these, the runs added for a study of the band edges with spin–orbit coupling (methods run: r²SCAN, r²SCAN+SOC) used 55 vCPU-minutes.", "A calculation may also rest on runs that weren't added for it."]}}